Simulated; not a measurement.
{"material": "amorphous Si₀.₈Sr₀.₂O₁.₃₁N₀.₃₃ on GaN", "family": "amorphous insulators on GaN and silicon carbide", "design": {"channel": "GaN", "host": "Si", "guest": "Sr", "share": 0.2, "nitrogen": 0.2}, "what": "one periodic stack of amorphous Si₀.₈Sr₀.₂O₁.₃₁N₀.₃₃ and GaN(0001), with two interfaces", "formula": "Ga120Sr9H18N136O66Si36", "method": "Quenched from the melt with the learned potential PET-MAD, and partly relaxed in r²SCAN with the channel's inner planes held. The barriers use this stack's line-up, HSE06 edges for the channel, and dielectric-dependent PBE0 edges for the vibrating glass. The channel is two mirrored halves, whose backs are capped with hydrogen and face each other across a gap.", "check_against_measurements": {"summary": "Barriers for holes were compared with 18 photoemission values from three groups, mostly of simple oxides on GaN. A change of insulator within one group's values was 0.63 eV off, against 1.03 eV for predicting no change, but among the metal oxides alone it was hardly better than predicting no change. Barriers for electrons failed the same check (1.6 eV off, no better than no change), and oxynitrides, the interface's own dipole and the other properties are unchecked.", "properties": {"barrier for holes": {"bar": "missed, with an error in a change of 0.63 eV, where 0.5 was allowed and predicting no change gives 1.03", "least_change_taken_as_resolved": "0.65 eV"}}, "failed": {"barrier for electrons": "an error in a change of 1.63 eV, against a bar of 0.50 and 1.60 for predicting no change"}}, "known_limit": "Against 12 measured cases on GaN and SiC, ten of this method's conduction edges were within about 0.8 eV, as often high as low. MgO's was about 3 eV too low, and that of an oxide of Al and Ti 1.5 eV too high. So a change in the barrier for electrons between insulators was no better than predicting none.", "caveats": ["By our own rule, a cell is partly crystallised if its cations' strongest Bragg peak is over half a perfect crystal's. Glassy ones have 0.15 to 0.4 of it, and some lie between.", "The hybrid's gaps of these glasses can miss those of real films by about 2 eV either way. Silica's is 9.9 eV against a measured 8.9 (Afanas'ev and Stesmans, 2000), and MgO's barriers on GaN are 2.3 eV for holes and 0.1 for electrons, against a measured 1.2 and 2.8 (Supardan and colleagues, 2019)."], "against_photoemission": "This very pair wasn't compared. In the check's SiO₂ on GaN, the barrier for holes is within 0.1 eV of the median of 2 series of measurements (whose values span 1.2 eV). Nitrogen moves the valence edge, and this design may miss by another amount.", "quench_ps": 13.8, "partly_crystallised": false, "strongest_bragg_peak_of_the_cations": 0.216, "barriers_ev": {"electrons": 3.58, "holes": 0.242}, "r2scan_gap_at_one_k_point_ev": 0.666, "largest_force_left_ev_angstrom": 0.089, "structure_from_learned_potential": {"lattice_angstrom": [[9.567, 5.524, 0.0], [-9.567, 5.524, 0.0], [0.0, 0.0, 47.391]], "sites_fractional": [["Ga", 0.0108, 0.5068, 0.5908], ["Ga", 0.1497, 0.8289, 0.5942], ["Ga", 0.0024, 0.0032, 0.5917], ["Ga", 0.1735, 0.3312, 0.5925], ["Ga", 0.3438, 0.6822, 0.5954], ["Ga", 0.341, 0.185, 0.5941], ["Ga", 0.5043, 0.507, 0.5885], ["Ga", 0.6794, 0.8258, 0.5923], ["Ga", 0.5049, 0.008, 0.5922], ["Ga", 0.6639, 0.3387, 0.5884], ["Ga", 0.8545, 0.6806, 0.5943], ["Ga", 0.8338, 0.1757, 0.5904], ["N", 0.1772, 0.6781, 0.5793], ["N", 0.3307, 0.0041, 0.5834], ["N", 0.1663, 0.1659, 0.5781], ["N", 0.3315, 0.5077, 0.5801], ["N", 0.5127, 0.8411, 0.5802], ["N", 0.4989, 0.3405, 0.5759], ["N", 0.6774, 0.6652, 0.5762], ["N", 0.8351, 0.0062, 0.5809], ["N", 0.6678, 0.1693, 0.5768], ["N", 0.8394, 0.5035, 0.5797], ["N", 0.0017, 0.8456, 0.5756], ["N", 0.0056, 0.334, 0.5782], ["Ga", 0.1692, 0.6691, 0.5378], ["Ga", 0.3317, 0.0004, 0.5388], ["Ga", 0.1662, 0.1661, 0.5371], ["Ga", 0.3322, 0.5013, 0.5377], ["Ga", 0.5018, 0.8338, 0.538], ["Ga", 0.499, 0.3337, 0.5359], ["Ga", 0.6689, 0.6667, 0.5363], ["Ga", 0.8337, 0.0003, 0.5377], ["Ga", 0.6666, 0.1662, 0.5362], ["Ga", 0.8344, 0.5019, 0.5376], ["Ga", 0.9995, 0.8343, 0.5361], ["Ga", 0.0011, 0.3333, 0.537], ["N", 0.0, 0.5, 0.5237], ["N", 0.1667, 0.8333, 0.5237], ["N", 0.0, 0.0, 0.5237], ["N", 0.1667, 0.3333, 0.5237], ["N", 0.3333, 0.6667, 0.5237], ["N", 0.3333, 0.1667, 0.5237], ["N", 0.5, 0.5, 0.5237], ["N", 0.6667, 0.8333, 0.5237], ["N", 0.5, 0.0, 0.5237], ["N", 0.6667, 0.3333, 0.5237], ["N", 0.8333, 0.6667, 0.5237], ["N", 0.8333, 0.1667, 0.5237], ["Ga", 0.0, 0.5, 0.4824], ["Ga", 0.1667, 0.8333, 0.4824], ["Ga", 0.0, 0.0, 0.4824], ["Ga", 0.1667, 0.3333, 0.4824], ["Ga", 0.3333, 0.6667, 0.4824], ["Ga", 0.3333, 0.1667, 0.4824], ["Ga", 0.5, 0.5, 0.4824], ["Ga", 0.6667, 0.8333, 0.4824], ["Ga", 0.5, 0.0, 0.4824], ["Ga", 0.6667, 0.3333, 0.4824], ["Ga", 0.8333, 0.6667, 0.4824], ["Ga", 0.8333, 0.1667, 0.4824], ["N", 0.1667, 0.6667, 0.4689], ["N", 0.3333, 1.0, 0.4689], ["N", 0.1667, 0.1667, 0.4689], ["N", 0.3333, 0.5, 0.4689], ["N", 0.5, 0.8333, 0.4689], ["N", 0.5, 0.3333, 0.4689], ["N", 0.6667, 0.6667, 0.4689], ["N", 0.8333, 1.0, 0.4689], ["N", 0.6667, 0.1667, 0.4689], ["N", 0.8333, 0.5, 0.4689], ["N", 0.0, 0.8333, 0.4689], ["N", 1.0, 0.3333, 0.4689], ["Ga", 0.1667, 0.6667, 0.4276], ["Ga", 0.3333, 1.0, 0.4276], ["Ga", 0.1667, 0.1667, 0.4276], ["Ga", 0.3333, 0.5, 0.4276], ["Ga", 0.5, 0.8333, 0.4276], ["Ga", 0.5, 0.3333, 0.4276], ["Ga", 0.6667, 0.6667, 0.4276], ["Ga", 0.8333, 1.0, 0.4276], ["Ga", 0.6667, 0.1667, 0.4276], ["Ga", 0.8333, 0.5, 0.4276], ["Ga", 0.0, 0.8333, 0.4276], ["Ga", 1.0, 0.3333, 0.4276], ["N", 0.0, 0.5, 0.4141], ["N", 0.1667, 0.8333, 0.4141], ["N", 0.0, 0.0, 0.4141], ["N", 0.1667, 0.3333, 0.4141], ["N", 0.3333, 0.6667, 0.4141], ["N", 0.3333, 0.1667, 0.4141], ["N", 0.5, 0.5, 0.4141], ["N", 0.6667, 0.8333, 0.4141], ["N", 0.5, 0.0, 0.4141], ["N", 0.6667, 0.3333, 0.4141], ["N", 0.8333, 0.6667, 0.4141], ["N", 0.8333, 0.1667, 0.4141], ["Ga", 0.0, 0.5, 0.3728], ["Ga", 0.1667, 0.8333, 0.3728], ["Ga", 0.0, 0.0, 0.3728], ["Ga", 0.1667, 0.3333, 0.3728], ["Ga", 0.3333, 0.6667, 0.3728], ["Ga", 0.3333, 0.1667, 0.3728], ["Ga", 0.5, 0.5, 0.3728], ["Ga", 0.6667, 0.8333, 0.3728], ["Ga", 0.5, 0.0, 0.3728], ["Ga", 0.6667, 0.3333, 0.3728], ["Ga", 0.8333, 0.6667, 0.3728], ["Ga", 0.8333, 0.1667, 0.3728], ["N", 0.1667, 0.6667, 0.3593], ["N", 0.3333, 1.0, 0.3593], ["N", 0.1667, 0.1667, 0.3593], ["N", 0.3333, 0.5, 0.3593], ["N", 0.5, 0.8333, 0.3593], ["N", 0.5, 0.3333, 0.3593], ["N", 0.6667, 0.6667, 0.3593], ["N", 0.8333, 1.0, 0.3593], ["N", 0.6667, 0.1667, 0.3593], ["N", 0.8333, 0.5, 0.3593], ["N", 0.0, 0.8333, 0.3593], ["N", 1.0, 0.3333, 0.3593], ["H", 0.3333, 1.0, 0.3378], ["H", 0.1667, 0.1667, 0.3378], ["H", 0.3333, 0.5, 0.3378], ["H", 0.5, 0.8333, 0.3378], ["H", 0.6667, 0.6667, 0.3378], ["H", 0.6667, 0.1667, 0.3378], ["H", 0.8333, 0.5, 0.3378], ["H", 0.0, 0.8333, 0.3378], ["H", 1.0, 0.3333, 0.3378], ["Ga", 0.0078, 0.5063, 0.998], ["Ga", 0.1736, 0.8342, 0.0042], ["Ga", 0.0085, 0.9992, 0.9976], ["Ga", 0.157, 0.326, 0.9985], ["Ga", 0.3465, 0.6658, 0.9959], ["Ga", 0.3367, 0.1664, 0.0024], ["Ga", 0.4909, 0.4923, 0.0008], ["Ga", 0.6747, 0.8342, 0.0012], ["Ga", 0.4947, 0.9905, 0.001], ["Ga", 0.6685, 0.3328, 0.0083], ["Ga", 0.8365, 0.6675, 0.9989], ["Ga", 0.8293, 0.1646, 0.0008], ["N", 0.1791, 0.6682, 0.0129], ["N", 0.3364, 0.0003, 0.016], ["N", 0.1686, 0.1676, 0.0133], ["N", 0.324, 0.4943, 0.0132], ["N", 0.5068, 0.8295, 0.0141], ["N", 0.5019, 0.3332, 0.0148], ["N", 0.6655, 0.6604, 0.0119], ["N", 0.8438, 0.0041, 0.0134], ["N", 0.6607, 0.1616, 0.0146], ["N", 0.836, 0.5016, 0.0135], ["N", 0.0011, 0.8327, 0.014], ["N", 0.9947, 0.3346, 0.0129], ["Ga", 0.1694, 0.6661, 0.0543], ["Ga", 0.3341, 0.0, 0.0562], ["Ga", 0.1658, 0.1669, 0.0545], ["Ga", 0.3307, 0.4999, 0.0542], ["Ga", 0.4999, 0.8314, 0.0547], ["Ga", 0.4986, 0.3334, 0.0562], ["Ga", 0.6667, 0.6658, 0.0543], ["Ga", 0.8357, 0.0008, 0.0546], ["Ga", 0.6658, 0.1639, 0.0561], ["Ga", 0.8364, 0.5028, 0.0553], ["Ga", 0.9998, 0.8343, 0.0549], ["Ga", 0.9999, 0.3341, 0.0543], ["N", 0.0, 0.5, 0.0683], ["N", 0.1667, 0.8333, 0.0683], ["N", 0.0, 0.0, 0.0683], ["N", 0.1667, 0.3333, 0.0683], ["N", 0.3333, 0.6667, 0.0683], ["N", 0.3333, 0.1667, 0.0683], ["N", 0.5, 0.5, 0.0683], ["N", 0.6667, 0.8333, 0.0683], ["N", 0.5, 0.0, 0.0683], ["N", 0.6667, 0.3333, 0.0683], ["N", 0.8333, 0.6667, 0.0683], ["N", 0.8333, 0.1667, 0.0683], ["Ga", 0.0, 0.5, 0.1096], ["Ga", 0.1667, 0.8333, 0.1096], ["Ga", 0.0, 0.0, 0.1096], ["Ga", 0.1667, 0.3333, 0.1096], ["Ga", 0.3333, 0.6667, 0.1096], ["Ga", 0.3333, 0.1667, 0.1096], ["Ga", 0.5, 0.5, 0.1096], ["Ga", 0.6667, 0.8333, 0.1096], ["Ga", 0.5, 0.0, 0.1096], ["Ga", 0.6667, 0.3333, 0.1096], ["Ga", 0.8333, 0.6667, 0.1096], ["Ga", 0.8333, 0.1667, 0.1096], ["N", 0.1667, 0.6667, 0.1231], ["N", 0.3333, 1.0, 0.1231], ["N", 0.1667, 0.1667, 0.1231], ["N", 0.3333, 0.5, 0.1231], ["N", 0.5, 0.8333, 0.1231], ["N", 0.5, 0.3333, 0.1231], ["N", 0.6667, 0.6667, 0.1231], ["N", 0.8333, 1.0, 0.1231], ["N", 0.6667, 0.1667, 0.1231], ["N", 0.8333, 0.5, 0.1231], ["N", 0.0, 0.8333, 0.1231], ["N", 1.0, 0.3333, 0.1231], ["Ga", 0.1667, 0.6667, 0.1644], ["Ga", 0.3333, 1.0, 0.1644], ["Ga", 0.1667, 0.1667, 0.1644], ["Ga", 0.3333, 0.5, 0.1644], ["Ga", 0.5, 0.8333, 0.1644], ["Ga", 0.5, 0.3333, 0.1644], ["Ga", 0.6667, 0.6667, 0.1644], ["Ga", 0.8333, 1.0, 0.1644], ["Ga", 0.6667, 0.1667, 0.1644], ["Ga", 0.8333, 0.5, 0.1644], ["Ga", 0.0, 0.8333, 0.1644], ["Ga", 1.0, 0.3333, 0.1644], ["N", 0.0, 0.5, 0.1779], ["N", 0.1667, 0.8333, 0.1779], ["N", 0.0, 0.0, 0.1779], ["N", 0.1667, 0.3333, 0.1779], ["N", 0.3333, 0.6667, 0.1779], ["N", 0.3333, 0.1667, 0.1779], ["N", 0.5, 0.5, 0.1779], ["N", 0.6667, 0.8333, 0.1779], ["N", 0.5, 0.0, 0.1779], ["N", 0.6667, 0.3333, 0.1779], ["N", 0.8333, 0.6667, 0.1779], ["N", 0.8333, 0.1667, 0.1779], ["Ga", 0.0, 0.5, 0.2192], ["Ga", 0.1667, 0.8333, 0.2192], ["Ga", 0.0, 0.0, 0.2192], ["Ga", 0.1667, 0.3333, 0.2192], ["Ga", 0.3333, 0.6667, 0.2192], ["Ga", 0.3333, 0.1667, 0.2192], ["Ga", 0.5, 0.5, 0.2192], ["Ga", 0.6667, 0.8333, 0.2192], ["Ga", 0.5, 0.0, 0.2192], ["Ga", 0.6667, 0.3333, 0.2192], ["Ga", 0.8333, 0.6667, 0.2192], ["Ga", 0.8333, 0.1667, 0.2192], ["N", 0.1667, 0.6667, 0.2327], ["N", 0.3333, 1.0, 0.2327], ["N", 0.1667, 0.1667, 0.2327], ["N", 0.3333, 0.5, 0.2327], ["N", 0.5, 0.8333, 0.2327], ["N", 0.5, 0.3333, 0.2327], ["N", 0.6667, 0.6667, 0.2327], ["N", 0.8333, 1.0, 0.2327], ["N", 0.6667, 0.1667, 0.2327], ["N", 0.8333, 0.5, 0.2327], ["N", 0.0, 0.8333, 0.2327], ["N", 1.0, 0.3333, 0.2327], ["H", 0.3333, 1.0, 0.2542], ["H", 0.1667, 0.1667, 0.2542], ["H", 0.3333, 0.5, 0.2542], ["H", 0.5, 0.8333, 0.2542], ["H", 0.6667, 0.6667, 0.2542], ["H", 0.6667, 0.1667, 0.2542], ["H", 0.8333, 0.5, 0.2542], ["H", 0.0, 0.8333, 0.2542], ["H", 1.0, 0.3333, 0.2542], ["O", 0.432, 0.5409, 0.8267], ["Si", 0.5433, 0.1472, 0.8446], ["Sr", 0.5252, 0.5304, 0.7441], ["O", 0.3694, 0.9215, 0.774], ["Si", 0.5684, 0.6008, 0.8483], ["O", 0.2065, 0.814, 0.8714], ["O", 0.9779, 0.6447, 0.7103], ["N", 0.7816, 0.3774, 0.8064], ["N", 0.6904, 0.5142, 0.7039], ["O", 0.0222, 0.2288, 0.6343], ["O", 0.6665, 0.7581, 0.7663], ["O", 0.6777, 0.2843, 0.7498], ["O", 0.4323, 0.9172, 0.9659], ["Si", 0.3621, 0.8762, 0.8065], ["Si", 0.844, 0.6397, 0.8614], ["O", 0.0476, 0.4481, 0.89], ["Si", 0.0104, 0.8438, 0.6501], ["O", 0.4631, 0.0133, 0.8249], ["Si", 0.437, 0.8206, 0.9409], ["Sr", 0.2671, 0.2214, 0.8217], ["N", 0.2512, 0.5204, 0.7861], ["Si", 0.0358, 0.1398, 0.9405], ["N", 0.4118, 0.6663, 0.9556], ["O", 0.3207, 0.4423, 0.9152], ["O", 0.8527, 0.7512, 0.6704], ["O", 0.654, 0.9303, 0.6649], ["O", 0.3187, 0.79, 0.9175], ["Si", 0.2153, 0.8393, 0.9044], ["O", 0.3063, 0.2222, 0.8802], ["N", 0.8198, 0.1408, 0.7992], ["Si", 0.0208, 0.6896, 0.9507], ["Si", 0.4299, 0.533, 0.9407], ["Si", 0.8254, 0.2605, 0.8211], ["O", 0.7582, 0.5377, 0.8916], ["O", 0.4591, 0.3511, 0.6731], ["Sr", 0.1598, 0.683, 0.6705], ["N", 0.0086, 0.7371, 0.6243], ["N", 0.872, 0.7657, 0.7327], ["N", 0.403, 0.731, 0.6366], ["Si", 0.8362, 0.6671, 0.7024], ["Si", 0.1753, 0.3745, 0.7684], ["O", 0.5925, 0.9205, 0.9259], ["Si", 0.4956, 0.8875, 0.6561], ["N", 0.0605, 0.0162, 0.9561], ["O", 0.9709, 0.6157, 0.8496], ["O", 0.343, 0.1328, 0.9652], ["Si", 0.1417, 0.6995, 0.8457], ["Sr", 0.5089, 0.0817, 0.7183], ["Si", 0.9739, 0.3443, 0.6449], ["N", 0.2715, 0.0118, 0.9156], ["O", 0.5403, 0.028, 0.6341], ["O", 0.1103, 0.8001, 0.7601], ["O", 0.6271, 0.4479, 0.7844], ["Sr", 0.8671, 0.3483, 0.7169], ["N", 0.6521, 0.268, 0.6758], ["O", 0.0105, 0.3067, 0.7544], ["O", 0.7355, 0.1024, 0.7095], ["Si", 0.5937, 0.4726, 0.9007], ["Sr", 0.9129, 0.3485, 0.9276], ["O", 0.7625, 0.7858, 0.6248], ["O", 0.1884, 0.3494, 0.8633], ["Si", 0.2394, 0.3159, 0.8927], ["O", 0.2272, 0.0445, 0.7907], ["O", 0.886, 0.5453, 0.7601], ["O", 0.0649, 0.2658, 0.962], ["O", 0.3108, 0.2874, 0.6232], ["Si", 0.0357, 0.1193, 0.6573], ["O", 0.1113, 0.1972, 0.9108], ["Si", 0.2453, 0.9612, 0.7654], ["Si", 0.9403, 0.1582, 0.7756], ["Si", 0.728, 0.9953, 0.9464], ["Si", 0.6441, 0.204, 0.644], ["O", 0.0579, 0.4869, 0.6269], ["O", 0.7048, 0.1904, 0.847], ["O", 0.4241, 0.7706, 0.8112], ["O", 0.7003, 0.5185, 0.6476], ["O", 0.5254, 0.5693, 0.6253], ["O", 0.6299, 0.7598, 0.8544], ["Si", 0.7915, 0.8584, 0.7451], ["Si", 0.7519, 0.9874, 0.6933], ["O", 0.5291, 0.2807, 0.8319], ["Sr", 0.133, 0.1233, 0.7247], ["O", 0.7263, 0.8685, 0.9636], ["O", 0.9105, 0.0488, 0.6802], ["O", 0.5203, 0.3085, 0.9115], ["O", 0.0552, 0.7443, 0.9177], ["Si", 0.2114, 0.0092, 0.9496], ["O", 0.1039, 0.2316, 0.79], ["N", 0.7048, 0.5678, 0.8371], ["O", 0.8788, 0.6922, 0.9602], ["O", 0.5745, 0.2608, 0.6216], ["O", 0.5752, 0.6653, 0.6703], ["O", 0.3062, 0.4657, 0.6587], ["O", 0.5857, 0.5767, 0.9252], ["O", 0.7508, 0.1304, 0.9641], ["Si", 0.0959, 0.4313, 0.8598], ["O", 0.8064, 0.2439, 0.6315], ["O", 0.999, 0.3904, 0.6763], ["O", 0.8723, 0.0624, 0.9275], ["N", 0.018, 0.5454, 0.9599], ["O", 0.9704, 0.3353, 0.8386], ["O", 0.4197, 0.4288, 0.9655], ["O", 0.1588, 0.8464, 0.9639], ["Si", 0.9714, 0.6966, 0.7442], ["O", 0.7178, 0.8588, 0.7144], ["Si", 0.3157, 0.3176, 0.6578], ["Si", 0.663, 0.4241, 0.8176], ["Si", 0.691, 0.6621, 0.6484], ["Sr", 0.8313, 0.8014, 0.9172], ["O", 0.1269, 0.8837, 0.6726], ["Si", 0.6274, 0.4088, 0.6754], ["Sr", 0.6918, 0.8833, 0.8099], ["O", 0.4669, 0.1091, 0.8751], ["O", 0.4026, 0.8811, 0.6819], ["O", 0.5072, 0.4873, 0.8746], ["O", 0.2886, 0.0408, 0.7359], ["O", 0.2748, 0.3599, 0.7454], ["O", 0.2025, 0.7988, 0.8181], ["Si", 0.7464, 0.405, 0.772], ["Si", 0.3928, 0.1613, 0.8974], ["N", 0.907, 0.0153, 0.7576], ["Si", 0.3213, 0.5968, 0.8157], ["Si", 0.4407, 0.6081, 0.6487], ["O", 0.0169, 0.9907, 0.6347], ["N", 0.1819, 0.1936, 0.6747], ["O", 0.8989, 0.7937, 0.8712], ["N", 0.2067, 0.5869, 0.8432]]}, "structure_after_r2scan": {"lattice_angstrom": [[9.567, 5.524, 0.0], [-9.567, 5.524, 0.0], [0.0, 0.0, 47.391]], "sites_fractional": [["Ga", 0.0062, 0.5026, 0.5913], ["Ga", 0.1452, 0.8252, 0.5944], ["Ga", 1.0, 0.0003, 0.592], ["Ga", 0.1728, 0.3279, 0.5927], ["Ga", 0.34, 0.679, 0.5952], ["Ga", 0.339, 0.1832, 0.5944], ["Ga", 0.5008, 0.5051, 0.5885], ["Ga", 0.6761, 0.8231, 0.5925], ["Ga", 0.5015, 0.0053, 0.5924], ["Ga", 0.6601, 0.3352, 0.5889], ["Ga", 0.8503, 0.6775, 0.5947], ["Ga", 0.8314, 0.1725, 0.591], ["N", 0.1724, 0.674, 0.5795], ["N", 0.3275, 0.0013, 0.5832], ["N", 0.1635, 0.1623, 0.5778], ["N", 0.3286, 0.5056, 0.5796], ["N", 0.51, 0.8389, 0.5802], ["N", 0.4962, 0.339, 0.5759], ["N", 0.6743, 0.6629, 0.5762], ["N", 0.8326, 0.0032, 0.5809], ["N", 0.6656, 0.1667, 0.577], ["N", 0.8356, 0.5003, 0.5798], ["N", 0.9978, 0.8421, 0.5756], ["N", 0.0036, 0.3311, 0.5785], ["Ga", 0.1686, 0.6685, 0.538], ["Ga", 0.3311, 0.0001, 0.5391], ["Ga", 0.1659, 0.1656, 0.5372], ["Ga", 0.3315, 0.5009, 0.5378], ["Ga", 0.5016, 0.8337, 0.5382], ["Ga", 0.4987, 0.3337, 0.536], ["Ga", 0.6688, 0.6664, 0.5365], ["Ga", 0.8335, 0.0001, 0.538], ["Ga", 0.6665, 0.166, 0.5365], ["Ga", 0.8338, 0.5015, 0.5379], ["Ga", 0.9993, 0.8341, 0.5362], ["Ga", 0.001, 0.333, 0.5374], ["N", 0.0, 0.5, 0.5237], ["N", 0.1667, 0.8333, 0.5237], ["N", 0.0, 0.0, 0.5237], ["N", 0.1667, 0.3333, 0.5237], ["N", 0.3333, 0.6667, 0.5237], ["N", 0.3333, 0.1667, 0.5237], ["N", 0.5, 0.5, 0.5237], ["N", 0.6667, 0.8333, 0.5237], ["N", 0.5, 0.0, 0.5237], ["N", 0.6667, 0.3333, 0.5237], ["N", 0.8333, 0.6667, 0.5237], ["N", 0.8333, 0.1667, 0.5237], ["Ga", 0.0, 0.5, 0.4824], ["Ga", 0.1667, 0.8333, 0.4824], ["Ga", 0.0, 0.0, 0.4824], ["Ga", 0.1667, 0.3333, 0.4824], ["Ga", 0.3333, 0.6667, 0.4824], ["Ga", 0.3333, 0.1667, 0.4824], ["Ga", 0.5, 0.5, 0.4824], ["Ga", 0.6667, 0.8333, 0.4824], ["Ga", 0.5, 0.0, 0.4824], ["Ga", 0.6667, 0.3333, 0.4824], ["Ga", 0.8333, 0.6667, 0.4824], ["Ga", 0.8333, 0.1667, 0.4824], ["N", 0.1667, 0.6667, 0.4689], ["N", 0.3333, 1.0, 0.4689], ["N", 0.1667, 0.1667, 0.4689], ["N", 0.3333, 0.5, 0.4689], ["N", 0.5, 0.8333, 0.4689], ["N", 0.5, 0.3333, 0.4689], ["N", 0.6667, 0.6667, 0.4689], ["N", 0.8333, 1.0, 0.4689], ["N", 0.6667, 0.1667, 0.4689], ["N", 0.8333, 0.5, 0.4689], ["N", 0.0, 0.8333, 0.4689], ["N", 1.0, 0.3333, 0.4689], ["Ga", 0.1667, 0.6667, 0.4276], ["Ga", 0.3333, 1.0, 0.4276], ["Ga", 0.1667, 0.1667, 0.4276], ["Ga", 0.3333, 0.5, 0.4276], ["Ga", 0.5, 0.8333, 0.4276], ["Ga", 0.5, 0.3333, 0.4276], ["Ga", 0.6667, 0.6667, 0.4276], ["Ga", 0.8333, 1.0, 0.4276], ["Ga", 0.6667, 0.1667, 0.4276], ["Ga", 0.8333, 0.5, 0.4276], ["Ga", 0.0, 0.8333, 0.4276], ["Ga", 1.0, 0.3333, 0.4276], ["N", 0.0, 0.5, 0.4141], ["N", 0.1667, 0.8333, 0.4141], ["N", 0.0, 0.0, 0.4141], ["N", 0.1667, 0.3333, 0.4141], ["N", 0.3333, 0.6667, 0.4141], ["N", 0.3333, 0.1667, 0.4141], ["N", 0.5, 0.5, 0.4141], ["N", 0.6667, 0.8333, 0.4141], ["N", 0.5, 0.0, 0.4141], ["N", 0.6667, 0.3333, 0.4141], ["N", 0.8333, 0.6667, 0.4141], ["N", 0.8333, 0.1667, 0.4141], ["Ga", 0.0, 0.5, 0.3728], ["Ga", 0.1667, 0.8333, 0.3728], ["Ga", 0.0, 0.0, 0.3728], ["Ga", 0.1667, 0.3333, 0.3728], ["Ga", 0.3333, 0.6667, 0.3728], ["Ga", 0.3333, 0.1667, 0.3728], ["Ga", 0.5, 0.5, 0.3728], ["Ga", 0.6667, 0.8333, 0.3728], ["Ga", 0.5, 0.0, 0.3728], ["Ga", 0.6667, 0.3333, 0.3728], ["Ga", 0.8333, 0.6667, 0.3728], ["Ga", 0.8333, 0.1667, 0.3728], ["N", 0.1667, 0.6667, 0.3593], ["N", 0.3333, 1.0, 0.3593], ["N", 0.1667, 0.1667, 0.3593], ["N", 0.3333, 0.5, 0.3593], ["N", 0.5, 0.8333, 0.3593], ["N", 0.5, 0.3333, 0.3593], ["N", 0.6667, 0.6667, 0.3593], ["N", 0.8333, 1.0, 0.3593], ["N", 0.6667, 0.1667, 0.3593], ["N", 0.8333, 0.5, 0.3593], ["N", 0.0, 0.8333, 0.3593], ["N", 1.0, 0.3333, 0.3593], ["H", 0.3333, 1.0, 0.3378], ["H", 0.1667, 0.1667, 0.3378], ["H", 0.3333, 0.5, 0.3378], ["H", 0.5, 0.8333, 0.3378], ["H", 0.6667, 0.6667, 0.3378], ["H", 0.6667, 0.1667, 0.3378], ["H", 0.8333, 0.5, 0.3378], ["H", 0.0, 0.8333, 0.3378], ["H", 1.0, 0.3333, 0.3378], ["Ga", 0.0067, 0.5049, 0.9977], ["Ga", 0.1726, 0.8328, 0.0035], ["Ga", 0.0073, 0.9978, 0.9972], ["Ga", 0.1557, 0.3242, 0.998], ["Ga", 0.3458, 0.6647, 0.9953], ["Ga", 0.3351, 0.1649, 0.0016], ["Ga", 0.4891, 0.4911, 0.0002], ["Ga", 0.6736, 0.8332, 0.0008], ["Ga", 0.4936, 0.9891, 0.0005], ["Ga", 0.6675, 0.3319, 0.008], ["Ga", 0.8355, 0.6666, 0.9985], ["Ga", 0.8287, 0.1633, 0.0003], ["N", 0.1785, 0.6675, 0.0128], ["N", 0.3355, 0.9991, 0.0156], ["N", 0.1677, 0.1663, 0.0131], ["N", 0.3231, 0.4934, 0.013], ["N", 0.506, 0.8286, 0.0139], ["N", 0.5002, 0.3318, 0.0145], ["N", 0.6644, 0.6594, 0.0117], ["N", 0.8429, 0.0029, 0.0132], ["N", 0.66, 0.1605, 0.0144], ["N", 0.8351, 0.5009, 0.0135], ["N", 0.0004, 0.8316, 0.0138], ["N", 0.994, 0.3331, 0.0128], ["Ga", 0.1696, 0.6663, 0.054], ["Ga", 0.3339, 0.9999, 0.0558], ["Ga", 0.1657, 0.1668, 0.0542], ["Ga", 0.3303, 0.4997, 0.054], ["Ga", 0.4997, 0.8313, 0.0545], ["Ga", 0.4983, 0.3333, 0.0559], ["Ga", 0.6666, 0.6657, 0.054], ["Ga", 0.8357, 0.0007, 0.0544], ["Ga", 0.6656, 0.1637, 0.0558], ["Ga", 0.8363, 0.5028, 0.0552], ["Ga", 0.9998, 0.8342, 0.0547], ["Ga", 0.9997, 0.334, 0.054], ["N", 0.0, 0.5, 0.0683], ["N", 0.1667, 0.8333, 0.0683], ["N", 0.0, 0.0, 0.0683], ["N", 0.1667, 0.3333, 0.0683], ["N", 0.3333, 0.6667, 0.0683], ["N", 0.3333, 0.1667, 0.0683], ["N", 0.5, 0.5, 0.0683], ["N", 0.6667, 0.8333, 0.0683], ["N", 0.5, 0.0, 0.0683], ["N", 0.6667, 0.3333, 0.0683], ["N", 0.8333, 0.6667, 0.0683], ["N", 0.8333, 0.1667, 0.0683], ["Ga", 0.0, 0.5, 0.1096], ["Ga", 0.1667, 0.8333, 0.1096], ["Ga", 0.0, 0.0, 0.1096], ["Ga", 0.1667, 0.3333, 0.1096], ["Ga", 0.3333, 0.6667, 0.1096], ["Ga", 0.3333, 0.1667, 0.1096], ["Ga", 0.5, 0.5, 0.1096], ["Ga", 0.6667, 0.8333, 0.1096], ["Ga", 0.5, 0.0, 0.1096], ["Ga", 0.6667, 0.3333, 0.1096], ["Ga", 0.8333, 0.6667, 0.1096], ["Ga", 0.8333, 0.1667, 0.1096], ["N", 0.1667, 0.6667, 0.1231], ["N", 0.3333, 1.0, 0.1231], ["N", 0.1667, 0.1667, 0.1231], ["N", 0.3333, 0.5, 0.1231], ["N", 0.5, 0.8333, 0.1231], ["N", 0.5, 0.3333, 0.1231], ["N", 0.6667, 0.6667, 0.1231], ["N", 0.8333, 1.0, 0.1231], ["N", 0.6667, 0.1667, 0.1231], ["N", 0.8333, 0.5, 0.1231], ["N", 0.0, 0.8333, 0.1231], ["N", 1.0, 0.3333, 0.1231], ["Ga", 0.1667, 0.6667, 0.1644], ["Ga", 0.3333, 1.0, 0.1644], ["Ga", 0.1667, 0.1667, 0.1644], ["Ga", 0.3333, 0.5, 0.1644], ["Ga", 0.5, 0.8333, 0.1644], ["Ga", 0.5, 0.3333, 0.1644], ["Ga", 0.6667, 0.6667, 0.1644], ["Ga", 0.8333, 1.0, 0.1644], ["Ga", 0.6667, 0.1667, 0.1644], ["Ga", 0.8333, 0.5, 0.1644], ["Ga", 0.0, 0.8333, 0.1644], ["Ga", 1.0, 0.3333, 0.1644], ["N", 0.0, 0.5, 0.1779], ["N", 0.1667, 0.8333, 0.1779], ["N", 0.0, 0.0, 0.1779], ["N", 0.1667, 0.3333, 0.1779], ["N", 0.3333, 0.6667, 0.1779], ["N", 0.3333, 0.1667, 0.1779], ["N", 0.5, 0.5, 0.1779], ["N", 0.6667, 0.8333, 0.1779], ["N", 0.5, 0.0, 0.1779], ["N", 0.6667, 0.3333, 0.1779], ["N", 0.8333, 0.6667, 0.1779], ["N", 0.8333, 0.1667, 0.1779], ["Ga", 0.0, 0.5, 0.2192], ["Ga", 0.1667, 0.8333, 0.2192], ["Ga", 0.0, 0.0, 0.2192], ["Ga", 0.1667, 0.3333, 0.2192], ["Ga", 0.3333, 0.6667, 0.2192], ["Ga", 0.3333, 0.1667, 0.2192], ["Ga", 0.5, 0.5, 0.2192], ["Ga", 0.6667, 0.8333, 0.2192], ["Ga", 0.5, 0.0, 0.2192], ["Ga", 0.6667, 0.3333, 0.2192], ["Ga", 0.8333, 0.6667, 0.2192], ["Ga", 0.8333, 0.1667, 0.2192], ["N", 0.1667, 0.6667, 0.2327], ["N", 0.3333, 1.0, 0.2327], ["N", 0.1667, 0.1667, 0.2327], ["N", 0.3333, 0.5, 0.2327], ["N", 0.5, 0.8333, 0.2327], ["N", 0.5, 0.3333, 0.2327], ["N", 0.6667, 0.6667, 0.2327], ["N", 0.8333, 1.0, 0.2327], ["N", 0.6667, 0.1667, 0.2327], ["N", 0.8333, 0.5, 0.2327], ["N", 0.0, 0.8333, 0.2327], ["N", 1.0, 0.3333, 0.2327], ["H", 0.3333, 1.0, 0.2542], ["H", 0.1667, 0.1667, 0.2542], ["H", 0.3333, 0.5, 0.2542], ["H", 0.5, 0.8333, 0.2542], ["H", 0.6667, 0.6667, 0.2542], ["H", 0.6667, 0.1667, 0.2542], ["H", 0.8333, 0.5, 0.2542], ["H", 0.0, 0.8333, 0.2542], ["H", 1.0, 0.3333, 0.2542], ["O", 0.4274, 0.5355, 0.8267], ["Si", 0.5341, 0.1371, 0.8443], ["Sr", 0.5014, 0.5179, 0.746], ["O", 0.3589, 0.9104, 0.7734], ["Si", 0.5616, 0.5937, 0.8485], ["O", 0.2007, 0.8041, 0.8707], ["O", 0.963, 0.6334, 0.7102], ["N", 0.7721, 0.3685, 0.8066], ["N", 0.6747, 0.5085, 0.7036], ["O", 0.0055, 0.2183, 0.6343], ["O", 0.6533, 0.7475, 0.7659], ["O", 0.6643, 0.2731, 0.7502], ["O", 0.4292, 0.9135, 0.9656], ["Si", 0.3528, 0.8662, 0.806], ["Si", 0.8382, 0.6317, 0.8609], ["O", 0.0425, 0.4401, 0.8892], ["Si", 0.0005, 0.8369, 0.6505], ["O", 0.4522, 0.0039, 0.8245], ["Si", 0.4335, 0.8171, 0.9405], ["Sr", 0.2521, 0.2061, 0.8211], ["N", 0.2537, 0.5083, 0.7845], ["Si", 0.0322, 0.1358, 0.9403], ["N", 0.4085, 0.6628, 0.9552], ["O", 0.3156, 0.4375, 0.9149], ["O", 0.8416, 0.7426, 0.6702], ["O", 0.6429, 0.9231, 0.6642], ["O", 0.3147, 0.7854, 0.9172], ["Si", 0.21, 0.8321, 0.9036], ["O", 0.302, 0.2161, 0.88], ["N", 0.8061, 0.1295, 0.7989], ["Si", 0.0166, 0.6852, 0.9502], ["Si", 0.4252, 0.5284, 0.9402], ["Si", 0.8153, 0.25, 0.8209], ["O", 0.7521, 0.5311, 0.8914], ["O", 0.4474, 0.3464, 0.6719], ["Sr", 0.147, 0.6743, 0.6716], ["N", 0.0031, 0.7337, 0.6244], ["N", 0.864, 0.7612, 0.7323], ["N", 0.3932, 0.7259, 0.636], ["Si", 0.8229, 0.6583, 0.7026], ["Si", 0.1631, 0.3597, 0.7677], ["O", 0.5891, 0.9175, 0.9255], ["Si", 0.4841, 0.8805, 0.656], ["N", 0.0557, 0.0114, 0.956], ["O", 0.9635, 0.6053, 0.8493], ["O", 0.3377, 0.1282, 0.9645], ["Si", 0.1341, 0.6886, 0.8451], ["Sr", 0.497, 0.0719, 0.7193], ["Si", 0.9596, 0.3351, 0.6455], ["N", 0.2648, 0.0042, 0.9151], ["O", 0.5283, 0.0208, 0.6341], ["O", 0.0984, 0.7856, 0.76], ["O", 0.6136, 0.4357, 0.785], ["Sr", 0.8538, 0.3394, 0.7175], ["N", 0.6381, 0.2616, 0.6757], ["O", 0.9974, 0.2994, 0.7549], ["O", 0.7232, 0.0945, 0.7084], ["Si", 0.5877, 0.4653, 0.9004], ["Sr", 0.9104, 0.3458, 0.9267], ["O", 0.7539, 0.7792, 0.6249], ["O", 0.1823, 0.3404, 0.8629], ["Si", 0.2358, 0.3107, 0.8922], ["O", 0.2142, 0.0291, 0.7907], ["O", 0.8697, 0.5353, 0.7599], ["O", 0.0607, 0.261, 0.9621], ["O", 0.2987, 0.2851, 0.6226], ["Si", 0.0233, 0.1114, 0.6574], ["O", 0.1094, 0.1923, 0.9108], ["Si", 0.2325, 0.9474, 0.7652], ["Si", 0.9264, 0.148, 0.7753], ["Si", 0.7248, 0.9926, 0.9459], ["Si", 0.63, 0.1967, 0.6442], ["O", 0.0429, 0.4788, 0.6278], ["O", 0.6953, 0.1801, 0.8469], ["O", 0.4154, 0.7609, 0.8103], ["O", 0.6892, 0.5115, 0.6471], ["O", 0.5162, 0.5658, 0.625], ["O", 0.6239, 0.7517, 0.8558], ["Si", 0.7778, 0.8489, 0.7448], ["Si", 0.7391, 0.9777, 0.693], ["O", 0.5196, 0.2711, 0.8323], ["Sr", 0.1145, 0.1017, 0.7239], ["O", 0.7236, 0.8666, 0.9634], ["O", 0.8968, 0.0355, 0.6796], ["O", 0.5148, 0.3014, 0.9116], ["O", 0.0505, 0.7373, 0.9173], ["Si", 0.2059, 0.0041, 0.9489], ["O", 0.0905, 0.218, 0.7896], ["N", 0.6975, 0.5608, 0.8371], ["O", 0.8742, 0.6875, 0.9598], ["O", 0.5608, 0.2507, 0.621], ["O", 0.5638, 0.6594, 0.6702], ["O", 0.2948, 0.4613, 0.6582], ["O", 0.5804, 0.5701, 0.925], ["O", 0.7474, 0.127, 0.9639], ["Si", 0.0886, 0.4208, 0.8588], ["O", 0.7931, 0.2377, 0.6316], ["O", 0.9866, 0.3787, 0.677], ["O", 0.8691, 0.0602, 0.9271], ["N", 0.0149, 0.5413, 0.9597], ["O", 0.9613, 0.3217, 0.8382], ["O", 0.415, 0.4254, 0.9653], ["O", 0.1543, 0.8421, 0.9636], ["Si", 0.9577, 0.6863, 0.7441], ["O", 0.7037, 0.8487, 0.7139], ["Si", 0.3028, 0.3128, 0.6576], ["Si", 0.6536, 0.4146, 0.818], ["Si", 0.6813, 0.6561, 0.6488], ["Sr", 0.8237, 0.7957, 0.9155], ["O", 0.1144, 0.8777, 0.6736], ["Si", 0.6145, 0.4026, 0.6753], ["Sr", 0.6848, 0.8732, 0.8096], ["O", 0.4607, 0.0994, 0.8752], ["O", 0.3906, 0.8726, 0.6818], ["O", 0.4995, 0.4782, 0.8746], ["O", 0.2743, 0.0263, 0.7356], ["O", 0.2549, 0.3388, 0.7437], ["O", 0.193, 0.7875, 0.8174], ["Si", 0.7332, 0.3941, 0.7724], ["Si", 0.3876, 0.1544, 0.8971], ["N", 0.8918, 0.0064, 0.7568], ["Si", 0.315, 0.5865, 0.8146], ["Si", 0.4307, 0.6033, 0.6485], ["O", 0.0089, 0.9845, 0.6346], ["N", 0.1699, 0.188, 0.6743], ["O", 0.8969, 0.7867, 0.8706], ["N", 0.1974, 0.575, 0.8417]]}, "definitions": "The barrier for holes is the channel's valence edge less the insulator's, and that for electrons is the insulator's conduction edge less the channel's. By our own rule, the glass's valence edge passes over one filled level for every 20 anions, which in oxides usually puts it 0.2 to 0.7 eV under the highest, and with nitrogen can put it further. Its conduction edge passes over up to as many empty levels that are spread over fewer than ten atoms.", "run_times": ["r²SCAN and HSE06 on the channel's crystal (4 atoms): 11 s on 16 vCPUs (Intel Xeon).", "melt, quench and vibrations of the glass with PET-MAD, 6 runs (116 atoms): 1,119 to 1,646 s each on 4 vCPUs (AMD EPYC, Intel Xeon).", "r²SCAN relaxation of the glass in the DFT code, 6 runs (116 atoms): 174 to 798 s each on 16 vCPUs (Intel Xeon).", "levels of the glass in the DFT code, once with HSE06 and twice with dielectric-dependent PBE0, 6 runs (116 atoms): 270 to 473 s each on 16 vCPUs (AMD EPYC, Intel Xeon).", "melt and quench of the insulator on the channel with PET-MAD, 10 runs (295 atoms): 557 to 1,597 s each on 16 vCPUs (AMD EPYC, Intel Xeon).", "r²SCAN relaxation of the stack in the DFT code, 10 runs (385 atoms): 408 to 1,336 s each on 16 vCPUs (Intel Xeon)."]}